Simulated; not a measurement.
{"formula": "Ag2SnSbTe4", "space_group": "P2/m", "property": "relaxed structure and formation energy", "method": {"name": "r²SCAN+rVV10", "program": "dft"}, "notes": ["A learned potential took the relaxation's first steps, and DFT finished it. No distortion of lower symmetry was looked for, except any that an order of spins or orbitals brings, so the crystal may be unstable against one.", "The values with spin–orbit coupling rest on a further run, with no atom moved. All the others leave it out.", "The hull is built from a list of measured and predicted phases of these elements, in the same method. Most of those were relaxed by a learned potential and then loosely by DFT, which in a few left the potential's cell as it was.", "In our tests the cohesive energies of 22 transition metals missed by 0.4 eV per atom on average, and a compound carries its elements' errors in proportion.", "The states at the Fermi level are averaged over about 0.1 eV.", "A label such as Ag1 counts that element's sites, in the structure's order.", "Our list of phases has no other structure of this formula, so none was compared."], "structure": {"cell": {"a": 7.356, "b": 4.281, "c": 7.411, "beta": 109.48}, "sites": [["Ag", "1a", 0, 0, 0], ["Ag", "1f", 0, 0.5, 0.5], ["Sn", "1e", 0.5, 0.5, 0], ["Sb", "1g", 0.5, 0, 0.5], ["Te", "2m", 0.2363, 0, 0.7457], ["Te", "2n", 0.2377, 0.5, 0.2469]], "relaxed_in": "r²SCAN+rVV10", "before_relaxation": {"source": "a calculated one from the Alexandria database", "space_group": "P2/m", "cell": {"a": 7.421, "b": 4.35, "c": 7.48, "beta": 109.9}, "sites": [["Ag", "1a", 0, 0, 0], ["Ag", "1f", 0, 0.5, 0.5], ["Sn", "1e", 0.5, 0.5, 0], ["Sb", "1g", 0.5, 0, 0.5], ["Te", "2m", 0.236, 0, 0.7449], ["Te", "2n", 0.2378, 0.5, 0.247]]}}, "values": {"formation_energy_eV_per_atom": -0.157, "energy_above_hull_meV_per_atom": 3, "cohesive_energy_eV_per_atom": 2.98, "band_gap_eV": 0.0, "states_at_fermi_level_per_eV_per_atom": 0.22, "unenhanced_sommerfeld_coefficient_mJ_per_K2_per_mol_of_atoms": 0.52, "density_g_per_cm3": 7.3, "volume_Å3_per_atom": 27.5, "magnetic_order": "none", "formation_energy_with_spin_orbit_eV_per_atom": -0.148, "band_gap_with_spin_orbit_eV": 0.0, "states_at_fermi_level_with_spin_orbit_per_eV_per_atom": 0.23, "dimensions_of_bonding": 3, "is_polar": false, "nearest_neighbours_Å": {"Ag–Te": 2.96, "Sb–Te": 3.07, "Sn–Te": 3.07}, "neighbours": {"Ag1": "6 Te (2 at 2.96 and 4 at 2.98 Å) [AgTe₆ octahedron]", "Ag2": "6 Te (2 at 2.96 and 4 at 2.97 Å) [AgTe₆ octahedron]", "Sn": "6 Te (2 at 3.07 and 4 at 3.08 Å) [SnTe₆ octahedron]", "Sb": "6 Te at 3.07 Å [SbTe₆ octahedron]", "Te1": "3 Ag (1 at 2.96 and 2 at 2.97 Å), 1 Sb at 3.07 Å and 2 Sn at 3.08 Å", "Te2": "3 Ag (1 at 2.96 and 2 at 2.98 Å), 2 Sb at 3.07 Å and 1 Sn at 3.07 Å"}, "lowest_mixture_of_other_formulas": [{"formula": "AgSnTe2", "space_group": "R-3m", "share_of_atoms": 0.458, "formation_energy_eV_per_atom": -0.208, "structure_is_by_analogy": true}, {"formula": "Ag2Te", "space_group": "P2_1/c", "share_of_atoms": 0.188, "formation_energy_eV_per_atom": -0.081, "structure_is_from": "the Materials Project"}, {"formula": "AgSb6Te10", "space_group": "R-3m", "share_of_atoms": 0.177, "formation_energy_eV_per_atom": -0.124, "structure_is_by_analogy": true}, {"formula": "SnSb6Te10", "space_group": "R-3m", "share_of_atoms": 0.177, "formation_energy_eV_per_atom": -0.151, "structure_is_by_analogy": true}], "energy_above_that_mixture_meV_per_atom": 3}, "notes_on_the_results": {"notes": ["Through its 6 Te, Ag1 shares edges with 6 Ag, 4 Sn and 2 Sb, and corners with 6 Sb. Through its 6 Te, Ag2 shares edges with 6 Ag, 2 Sn and 4 Sb, and corners with 6 Sn. Through its 6 Te, Sn shares edges with 6 Ag, 2 Sn and 4 Sb, and corners with 6 Ag. Through its 6 Te, Sb shares edges with 6 Ag, 4 Sn and 2 Sb, and corners with 6 Ag.", "The formation energy is relative to fcc Ag, grey Sn, rhombohedral Sb and trigonal Te.", "No lower state came from starting with parallel spins."], "on_the_method": {"known_error": "On compounds with a large volume per atom in our tests, it missed measured formation enthalpies by 0.06 eV per atom and volumes by 1.7% on average. Its competing phases and elements may have used any of our builds. Put on one zero, their energies agreed within 0.13 meV per atom in nine of ten, but about one magnetic run in fifty ended in another state."}}, "run_times": {"relaxation_and_ground_state": ["The learned potential PET-MAD, first guess at the structure, which DFT may not use (8 atoms): 12 s on 4 vCPUs (AMD EPYC).", "r²SCAN+rVV10 single point, 2 runs (8 atoms): 14 s (128 k-points, light settings) and 17 s (48 k-points, spin-polarised) on 4 vCPUs.", "r²SCAN+rVV10 single point, 3 runs (8 atoms): from 7 s (128 k-points, spin-polarised, light settings) to 19 s (384 k-points) on 16 vCPUs, summing to 33 s.", "r²SCAN+rVV10 relaxation, 2 runs (8 atoms, 5 steps): 14 s (168 k-points) and 22 s (384 k-points) on 16 vCPUs (AMD EPYC).", "r²SCAN+rVV10 single point with band energies (8 atoms, 224 k-points, bands at 311 k-points): 15 s on 16 vCPUs (AMD EPYC).", "r²SCAN+rVV10 single point with density of states (8 atoms, 96 k-points, 768-point k-mesh for the density of states): 13 s on 16 vCPUs (AMD EPYC).", "r²SCAN+rVV10+SOC single point with density of states (8 atoms, 96 k-points, 768-point k-mesh for the density of states): 65 s on 16 vCPUs (Intel Xeon).", "Together these used 46 vCPU-minutes."]}}